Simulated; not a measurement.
{"formula": "Ba6Os2ON6", "space_group": "R-3", "property": "surface energy and work function", "of": {"face": "(0 0 0 1)", "termination": "Ba3OsN3, with O at 1.44 Å beneath it as cut"}, "method": {"name": "r²SCAN on a slab", "program": "dft", "known_error": "In our r²SCAN tests on four faces of Fe and Ni, work functions were 0.25 to 1.0 eV too low, and Fe's mean surface energy matched measurement; other magnets' are untested."}, "notes": ["The slab was started in the crystal's magnetic order, and no other was tried at the face.", "The surface stress is rough: in our test on one face of a metal, it went from 0.8 to 1.9 N/m with the mesh and the thickness.", "The moments are sizes, for each element's outermost atoms, however deep those lie. Each is within a sphere whose radius is about 0.4 of its atom's shortest bond, so a change in that bond at the face changes the value by that alone.", "The cut breaks 10.6 Ba–N (2.94 to 3.02 Å) bonds per nm², for the two new faces together.", "The slab is bare and stoichiometric. A learned potential (PET-OMat) chose its cut and starting positions, from which r²SCAN relaxed it. A reconstruction may have been missed, and no other thickness was tried.", "The values leave out spin–orbit coupling.", "The remaining notes are on the crystal's structure and ground state.", "The magnetic orders were compared without spin–orbit coupling, which is strong on Os, and can change which is lowest.", "r²SCAN can give a metal moments that are too large, or that the real one lacks, and can choose the wrong order."], "caution": "Some of these results are doubtful; see the notes after them.", "structure": {"cell": {"a": 8.087, "c": 17.32}, "sites": [["Ba", "18f", 0.0146, 0.4317, 0.7482], ["Os", "6c", 0, 0, 0.2492], ["O", "3a", 0, 0, 0], ["N", "18f", 0.0061, 0.2277, 0.2486]], "relaxed_in": "r²SCAN", "starting_structure": "a calculated one from the Materials Project", "slab": {"atoms": 30, "thickness_A": 11.5, "surface_cell": {"a": 8.08, "b": 8.09, "gamma": 119.8}}}, "values": {"surface_energy_J_per_m2": 0.46, "work_function_eV": 2.32, "tensile_surface_stress_averaged_over_directions_N_per_m": 0.5, "outer_atoms_move_out_from_slab_middle_A": {"Ba": -0.08, "N": -0.16, "Os": -0.2}, "moment_within_spheres_of_topmost_atoms_μB": {"Os": 0.18}, "their_moment_within_spheres_in_the_crystal_μB": {"Os": 0.37}}, "ground_state": {"method": "r²SCAN", "program": "dft", "energy_above_hull_meV_per_atom": 0, "magnetic_order": "ferromagnetic", "kind_of_order_is_decided_in_this_method": false}, "notes_on_the_results": {"notes": ["The final run leaves forces of up to 0.47 eV/Å, so the slab isn't fully relaxed.", "The remaining notes are on the crystal's structure and ground state.", "The magnetic order is undecided, since the lowest states are too close to rank with confidence.", "A distortion to a lower symmetry strains the crystal by up to 0.6% and shifts atoms by up to 0.04 Å, which is averaged out in the structure that is given."]}, "run_times": {"this_property": ["The learned potential PET-OMat, first guess at the structure, which DFT may not use (15 atoms): 10 s on 4 vCPUs (Intel Xeon).", "The learned potential PET-OMat, screening and relaxations of candidate slabs, 4 runs: from 59 s (at most 96 atoms, 1 face) to 4.7 min (at most 96 atoms, 14 faces) on 16 vCPUs, summing to 9.5 min.", "r²SCAN relaxation in a fixed cell, 7 runs (spin-polarised, cell with vacuum): from 2.1 min (30 atoms, 25 k-points, 8 steps) to 18 min (60 atoms, 15 k-points, 16 steps) on 16 vCPUs (AMD EPYC), summing to 47 min.", "r²SCAN single point, 9 runs (spin-polarised): from 95 s (30 atoms, 49 k-points, cell with vacuum) to 9.0 min (60 atoms, 28 k-points, cell with vacuum) on 16 vCPUs (AMD EPYC), summing to 30 min.", "Together these used 23 vCPU-hours.", "These runs were for 5 cuts of its faces together."]}}